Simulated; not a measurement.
{"formula": "TlNiMo2O8", "space_group": "P-3m1", "property": "relaxed structure and formation energy", "method": {"name": "r²SCAN+U (U = 2.4 eV on Ni and 2.7 eV on Mo)", "program": "our DFT code", "known_error": "On oxides and halides with a U in our tests, it missed measured formation enthalpies by 0.03 eV per atom and volumes by 1% on average. Its competing phases and elements may have used any of our builds. Put on one zero, their energies agreed within 0.13 meV per atom in nine of ten, but about one magnetic run in fifty ended in another state."}, "notes": ["A learned potential took the relaxation's first steps, and DFT finished it. No distortion of lower symmetry was looked for, except any that an order of spins or orbitals brings, so the crystal may be unstable against one.", "The values with spin–orbit coupling rest on a further run, with no atom moved and the spins started along c. All the others leave it out. In our tests on six compounds, our DFT code and VASP differed by 0.01 eV per atom on average in the coupling's effect on the formation energy.", "The hull is built from a list of measured and predicted phases of these elements, in the same method. Most of those were relaxed by a learned potential and then loosely by DFT, which in a few left the potential's cell as it was.", "The energies of the metals with a U, and of O₂, F₂ and Cl₂, each have a shift that is fitted to measured formation enthalpies.", "A label such as O1 counts that element's sites, in the structure's order.", "The formation energy is relative to hcp Tl, Ni's fitted energy, Mo's fitted energy and O₂'s fitted energy.", "Our list of phases has no other structure of this formula, so none was compared.", "Its gap is called direct or indirect in the zone of the magnetic cell, which is twice as large as the crystal's primitive cell and folds its bands.", "In our tests on oxides of divalent Mn or Ni, the gap in r²SCAN with a U was mostly too narrow, by up to 1.8 eV.", "r²SCAN+U can choose the wrong magnetic order, or give one to a crystal that really has none."], "caution": "Some of these results are doubtful; see the notes after them.", "values": {"formation_energy_eV_per_atom": -1.589, "energy_above_hull_meV_per_atom": 94, "band_gap_eV": 0.18, "gap_is_direct": false, "least_direct_gap_eV": 0.48, "density_g_per_cm3": 5.24, "volume_Å3_per_atom": 15.38, "magnetic_order": "antiferromagnetic", "kind_of_order_is_decided_in_this_method": true, "net_moment_μB_per_formula_unit": 0.0, "formation_energy_with_spin_orbit_eV_per_atom": -1.575, "band_gap_with_spin_orbit_eV": 0.18, "dimensions_of_bonding": 3, "is_polar": false, "nearest_neighbours_Å": {"Mo–O": 1.72, "Ni–O": 2.03, "Tl–O": 2.55}, "neighbours": {"Tl": "6 O at 2.55 Å", "Ni": "6 O at 2.03 Å [NiO₆ octahedron, angles 87 to 93°]", "Mo": "4 O (1 at 1.72 and 3 at 1.79 Å) [MoO₄ tetrahedron]", "O1": "1 Mo at 1.72 Å", "O2": "1 Mo at 1.79 Å, 1 Ni at 2.03 Å (Mo–O–Ni 160°) and 1 Tl at 2.55 Å"}, "shortest_distances_of_other_pairs_Å": {"Tl–Ni": 3.23, "Tl–Mo": 3.62, "Ni–Mo": 3.76}, "lowest_mixture_of_other_formulas": [{"formula": "NiMoO4", "space_group": "P2/c", "share_of_atoms": 0.5, "formation_energy_eV_per_atom": -1.743, "structure_is_from": "the Materials Project"}, {"formula": "Tl2Mo4O13", "space_group": "Pbca", "share_of_atoms": 0.396, "formation_energy_eV_per_atom": -1.82, "structure_is_from": "the Materials Project"}, {"formula": "Tl2O3", "space_group": "Ia-3", "share_of_atoms": 0.104, "formation_energy_eV_per_atom": -0.872, "structure_is_from": "the Materials Project"}], "energy_above_that_mixture_meV_per_atom": 94}, "structure": {"cell": {"a": 5.747, "c": 6.454}, "sites": [["Tl", "1a", 0, 0, 0], ["Ni", "1b", 0, 0, 0.5], ["Mo", "2d", "1/3", "2/3", 0.2256], ["O", "2d", "1/3", "2/3", 0.9592], ["O", "6i", 0.1617, 0.8383, 0.3074]], "relaxed_in": "r²SCAN+U (U = 2.4 eV on Ni and 2.7 eV on Mo)", "before_relaxation": {"source": "a calculated one from the Open Quantum Materials Database", "space_group": "P-3m1", "cell": {"a": 5.739, "c": 6.383}, "sites": [["Tl", "1a", 0, 0, 0], ["Ni", "1b", 0, 0, 0.5], ["Mo", "2d", "1/3", "2/3", 0.2235], ["O", "2d", "1/3", "2/3", 0.9504], ["O", "6i", 0.1604, 0.8396, 0.3073]]}}, "notes_on_the_results": {"notes": ["Through its 6 O, Tl shares faces with 2 Ni, and corners with 6 Mo. Through its 6 O, Ni shares faces with 2 Tl, and corners with 6 Mo. Through its 4 O, Mo shares corners with 3 Tl and 3 Ni.", "In its magnetic order, a distortion strains the crystal by up to 0.3% and shifts atoms by up to 0.05 Å, which is averaged out in the structure that is given.", "Occupations of the d shells' natural orbitals, out of 1 for each spin, with U = 2.7 eV on Mo and 2.4 eV on Ni: Ni, majority 1.00 × 2, 0.99 × 3 and minority 0.99 × 2, 0.97, 0.13 × 2; Mo, 0.41, 0.40 × 3, 0.38 in both spins.", "The electrons with a U may settle in several states, and this is the lowest that a search found in this cell.", "Spin–orbit coupling changes the gap by at most a third, and on average narrows the direct gaps by under a third of the least one, so the bands are taken not to be inverted by it."]}, "run_times": {"relaxation_and_ground_state": ["The learned potential PET-OMat, first guess at the structure, which DFT may not use (12 atoms): 10 s on 4 vCPUs (AMD EPYC).", "Our DFT code, r²SCAN+U single point, 10 runs: from 8 s (12 atoms, 4×4×4 k-mesh, spin-polarised) to 16 s (24 atoms, 18 k-points, spin-polarised, light settings) on 4 vCPUs (Intel Xeon), summing to 2.0 min.", "Our DFT code, r²SCAN+U single point, 9 runs (spin-polarised): from 10 s (24 atoms, 72 k-points, light settings) to 65 s (24 atoms, 400 k-points) on 16 vCPUs, summing to 3.6 min.", "Our DFT code, r²SCAN+U search for the lowest filling of the orbitals, 3 runs (spin-polarised, light settings): from 23 s (24 atoms, 8 k-points) to 29 s (12 atoms, 18 k-points) on 4 vCPUs (Intel Xeon), summing to 80 s.", "Our DFT code, r²SCAN+U relaxation, 3 runs (spin-polarised): from 17 s (12 atoms, 288 k-points, 7 steps) to 50 s (24 atoms, 60 k-points, 7 steps) on 16 vCPUs, summing to 91 s.", "Our DFT code, r²SCAN+U single point with band energies, 3 runs (24 atoms, spin-polarised): from 12 s (36 k-points, bands at 13 k-points) to 92 s (400 k-points, bands at 122 k-points) on 16 vCPUs (Intel Xeon), summing to 2.9 min.", "Our DFT code, r²SCAN+U+SOC single point with band energies, 2 runs (24 atoms, 36 k-points): 29 s (bands at 13 k-points) and 64 s (with a search for the band edges over many further k-points) on 16 vCPUs.", "Together these used 2.8 vCPU-hours."]}}